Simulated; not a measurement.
{"formula": "KLaS2", "space_group": "R-3m", "property": "point defect", "of": {"defect": "interstitial La"}, "method": {"name": "HSE06 supercell at one k-point, with the atoms held where r²SCAN+rVV10 left them after a search in PBEsol, and corrected for its size", "program": "VASP 6.6.1, with our DFT code for the band gap and the permittivities, and pydefect 0.10.1 for the correction"}, "notes": ["Charges from +3 to −1 were calculated, in a supercell of 48 atoms whose images lie 11.5 Å apart. There, at one mean-value k-point, away from Γ, VASP relaxed 14 defect structures with PBEsol, and then, with r²SCAN+rVV10, the best at each charge that the defect held. A relaxation stops, often at its first step in the second functional, once it is predicted to gain under 4 meV more in the first or 8 meV in the second, and that gain is counted. One that runs out of steps may have up to 50 meV left. The size correction (after Kumagai and Oba) uses a static permittivity of 7.2 to 13.9 by axis.", "VASP then ran HSE06 on five of the defect's structures and on the perfect cell, with the atoms held. Those are the states that were stable in r²SCAN or might become so, with any other spin that lay lowest in PBEsol but that neither of the two could hold, and the hybrid hasn't tested any other charge. The valence-band top is the perfect cell's highest level, moved by r²SCAN's step from its k-point to the true top, and the gap of 3.5 eV is HSE06's by our DFT code.", "Each charge's spin was chosen at a k-point that splits degenerate levels, and in PBEsol unless another came close there, so a higher one may be the true one. Only its likeliest places were calculated, so a lower one may have been missed. Only the nearest neighbours are listed, so longer bonds may be left out.", "The remaining notes are on the crystal's structure and ground state.", "The gap in r²SCAN+rVV10 is typically 20 to 30% too narrow, by our tests."], "caution": "Some of these results are doubtful; see the notes after them.", "structure": {"cell": {"a": 4.273, "c": 21.747}, "sites": [["K", "3a", 0, 0, 0], ["La", "3b", 0, 0, 0.5], ["S", "6c", 0, 0, 0.2374]], "relaxed_in": "r²SCAN+rVV10", "starting_structure": "a measured one from the Crystallography Open Database"}, "values": {"host_band_gap_eV": 3.49, "stable_charges": [3, 2, 1, 0, -1], "transition_levels": [{"charges": "+3/+2", "above_valence_band_eV": 2.42, "below_conduction_band_eV": 1.07}, {"charges": "+2/+1", "above_valence_band_eV": 2.88, "below_conduction_band_eV": 0.61}, {"charges": "+1/0", "above_valence_band_eV": 3.2, "below_conduction_band_eV": 0.29}, {"charges": "0/-1", "above_valence_band_eV": 3.38, "below_conduction_band_eV": 0.11}]}, "ground_state": {"method": "r²SCAN+rVV10", "program": "our DFT code", "energy_above_hull_meV_per_atom": 0, "magnetic_order": "none"}, "notes_on_the_results": {"notes": ["As the Fermi level rises through the gap, the defect's charge goes from +3 to +2, then +1, then 0, then −1. (+3/+2) lies 2.42 eV above the valence-band top and 1.07 eV below the conduction-band bottom. (+2/+1) lies 2.88 eV above the valence-band top and 0.61 eV below the conduction-band bottom. (+1/0) lies 3.20 eV above the valence-band top and 0.29 eV below the conduction-band bottom. (0/−1) lies 3.38 eV above the valence-band top and 0.11 eV below the conduction-band bottom.", "Counting from the valence-band top, the study from r²SCAN+rVV10's energies, in the same gap, has (+3/+2) at 2.28 eV; (+2/0) at 2.88 eV; (0/−1) at 3.25 eV.", "At a charge of +3, it has 4 S at 2.71 Å and 3 K at 3.22 Å. At a charge of +2, with one unpaired electron and 77% of the atoms' spin on two La, it has 4 S at 2.75 to 2.79 Å, 3 K at 3.22 Å and 1 La at 3.34 Å. At a charge of +1, with two unpaired electrons and 62% of the atoms' spin on two La, it has 4 S at 2.75 to 2.80 Å, 3 K at 3.17 to 3.19 Å and 1 La at 3.28 Å. At a charge of 0, with one unpaired electron and 75% of the atoms' spin on two La, it has 4 S at 2.78 to 2.86 Å, 1 La at 2.91 Å and 3 K at 3.12 to 3.19 Å. At a charge of −1, it has 4 S at 2.79 to 2.90 Å, 1 La at 2.85 Å and 3 K at 3.13 to 3.16 Å.", "Where La has a partly filled d or f shell, its levels are less sure, since its structures and spins come from semilocal functionals, and a hybrid too can misplace such a shell. Much of the conduction-band bottom lies on La, whose 4f levels r²SCAN+rVV10 misplaces, so the defect's levels are less sure than usual.", "In r²SCAN another spin lay about as low at a charge of 0. The hybrid may not have been run with that spin, so such a charge may be more stable than it seems here.", "The charge 0 is stable by only 0.09 eV, which is within this method's error, so it may not be stable at all. The level (0/−1) lies so near the conduction-band bottom that the charge −1 may not be stable. HSE06 often makes so wide a gap too narrow, by a few tenths of an eV or, in the widest, by over 2 eV, so levels may lie further from one edge or both than is given, and one just inside the true gap may be missed."], "on_the_method": {"known_error": "This sort of defect wasn't checked systematically, but donors' levels deeper than 0.1 eV were 0.3 eV from measured ones on average, and anion vacancies' 0.5 eV."}}, "run_times": {"this_property": ["Our DFT code, r²SCAN single point, 2 runs (4 atoms): 4 s (108 k-points) and 5 s (392 k-points) on 4 vCPUs (AMD EPYC).", "Our DFT code, r²SCAN single point with band energies, 2 runs (4 atoms, 108 k-points): 5 s (bands at 68 k-points) and 6 s (bands at 8 k-points) on 4 vCPUs (AMD EPYC).", "Our DFT code, HSE06 single point with band energies (4 atoms, 108 k-points, bands at 1 k-point): 20 s on 16 vCPUs (Intel Xeon).", "Our DFT code, r²SCAN single point with band energies (4 atoms, 196 k-points, bands at 4 k-points): 5 s on 4 vCPUs (Intel Xeon).", "Our DFT code, r²SCAN DFPT Γ-point phonons, permittivity and Born charges with their ground state (4 atoms, 108 k-points, further k-points of its own for the field's response): 33 s on 4 vCPUs (Intel Xeon).", "pydefect, finite-size charge corrections, 19 runs: 2 to 3 s each on 4 vCPUs, summing to 45 s.", "Its runs, timed or not, include those on the perfect crystal, and the semilocal search for the defect's structures."]}}